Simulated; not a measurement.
{"series": "Mo adatoms at steps of Rh", "what_changes": "the step", "about": "These values are gathered from the members' own records, and the series may have further members that aren't given here. A pair of members is compared in the methods that have both. The methods disagree on it if two put it in opposite orders, each by more than any stated margin, and it's otherwise too close to tell if one is within that margin. Signs are counted likewise. A percentage is null where the mean size is within the margin. Agreement between methods doesn't show that they're right.", "quantities": [{"quantity": "barrier for hopping along the step's foot, in eV", "methods_and_checks": ["Plane-wave PAW in the DFT code. Sites and paths were searched on a learned potential that was corrected to each member's first method, and were converged in every semilocal one, while any hybrid's values are single points. The steps lie only four to six rows apart, and wider terraces weren't tried. That, the slab's thinness and its k-mesh can each move a small value by a large part of itself. A barrier for hopping is the highest saddle on the lowest route that was found from the adatom's lowest site to a copy of it, less that site's energy. Against 5 measured barriers along steps, r²SCAN+rVV10's median error is 35% (0.27 eV), and against 10 measured Ehrlich–Schwoebel barriers it is 0.15 eV (120% of their mean size), with 0.68 eV the worst. PBEsol's are 39% and 136%, and RPBE's 30% and 98%. Always guessing the median measured value would err by 18% and 0.05 eV (44%), so both miss our marks. It was noticed afterwards that one measured descent probably counts from a trap at the step's brink. Counted so, r²SCAN+rVV10's median error falls to 0.10 eV (85%), which still misses. Real steps have kinks, at which descent can be easier."], "members": [{"member": "a B step (with a triangular microfacet) of Rh(111)", "note": "Its own record lists a doubt, and the adatom is only metastable on the surface.", "PBEsol": 0.554, "r²SCAN+rVV10": 0.529, "RPBE": 0.45}, {"member": "a close-packed step of Rh(100)", "note": "Its own record lists a doubt.", "PBEsol": 1.0, "r²SCAN+rVV10": 0.993, "RPBE": 0.925}, {"member": "an A step (with a square microfacet) of Rh(111)", "note": "Its own record lists a doubt, and the adatom is only metastable on the surface.", "PBEsol": 0.857, "r²SCAN+rVV10": 0.833, "RPBE": 0.797}], "agreement": {"margin": 0.02, "all methods": {"on_each_member's_sign": {"agree": 3, "disagree": 0}, "on_each_pair's_order": {"agree": 3, "disagree": 0}}, "r²SCAN+rVV10 against PBEsol": {"on_each_member's_sign": {"agree": 3, "disagree": 0}, "on_each_pair's_order": {"agree": 3, "disagree": 0}, "mean_difference": -0.0187, "mean_absolute_difference_as_percent_of_the_mean_size": 2.3, "mean_absolute_difference_in_changes_between_members_as_percent_of_their_mean_size": 4.0}, "RPBE against PBEsol": {"on_each_member's_sign": {"agree": 3, "disagree": 0}, "on_each_pair's_order": {"agree": 3, "disagree": 0}, "mean_difference": -0.0797, "mean_absolute_difference_as_percent_of_the_mean_size": 9.9, "mean_absolute_difference_in_changes_between_members_as_percent_of_their_mean_size": 9.9}}}, {"quantity": "Ehrlich–Schwoebel barrier, by a hop, in eV", "methods_and_checks": ["Plane-wave PAW in the DFT code. Sites and paths were searched on a learned potential that was corrected to each member's first method, and were converged in every semilocal one, while any hybrid's values are single points. The steps lie only four to six rows apart, and wider terraces weren't tried. That, the slab's thinness and its k-mesh can each move a small value by a large part of itself. An Ehrlich–Schwoebel barrier is the descent's saddle less that of the terrace's hop. Against 5 measured barriers along steps, r²SCAN+rVV10's median error is 35% (0.27 eV), and against 10 measured Ehrlich–Schwoebel barriers it is 0.15 eV (120% of their mean size), with 0.68 eV the worst. PBEsol's are 39% and 136%, and RPBE's 30% and 98%. Always guessing the median measured value would err by 18% and 0.05 eV (44%), so both miss our marks. It was noticed afterwards that one measured descent probably counts from a trap at the step's brink. Counted so, r²SCAN+rVV10's median error falls to 0.10 eV (85%), which still misses. Real steps have kinks, at which descent can be easier."], "members": [{"member": "a B step (with a triangular microfacet) of Rh(111)", "note": "Its own record lists a doubt, and the adatom is only metastable on the surface.", "PBEsol": 0.805, "r²SCAN+rVV10": 0.639, "RPBE": 0.675}, {"member": "a close-packed step of Rh(100)", "note": "Its own record lists a doubt.", "PBEsol": 0.933, "r²SCAN+rVV10": 0.822, "RPBE": 0.738}, {"member": "an A step (with a square microfacet) of Rh(111)", "note": "Its own record lists a doubt, and the adatom is only metastable on the surface.", "PBEsol": 0.936, "r²SCAN+rVV10": 0.743, "RPBE": 0.786}], "agreement": {"margin": 0.02, "all methods": {"on_each_member's_sign": {"agree": 3, "disagree": 0}, "on_each_pair's_order": {"agree": 2, "disagree": 1}}, "r²SCAN+rVV10 against PBEsol": {"on_each_member's_sign": {"agree": 3, "disagree": 0}, "on_each_pair's_order": {"agree": 2, "disagree": 0, "too_close_to_tell": 1}, "mean_difference": -0.157, "mean_absolute_difference_as_percent_of_the_mean_size": 17.6, "mean_absolute_difference_in_changes_between_members_as_percent_of_their_mean_size": 62.6}, "RPBE against PBEsol": {"on_each_member's_sign": {"agree": 3, "disagree": 0}, "on_each_pair's_order": {"agree": 2, "disagree": 0, "too_close_to_tell": 1}, "mean_difference": -0.158, "mean_absolute_difference_as_percent_of_the_mean_size": 17.8, "mean_absolute_difference_in_changes_between_members_as_percent_of_their_mean_size": 49.6}}}, {"quantity": "Ehrlich–Schwoebel barrier, by exchange, in eV", "methods_and_checks": ["Plane-wave PAW in the DFT code. Sites and paths were searched on a learned potential that was corrected to each member's first method, and were converged in every semilocal one, while any hybrid's values are single points. The steps lie only four to six rows apart, and wider terraces weren't tried. That, the slab's thinness and its k-mesh can each move a small value by a large part of itself. An Ehrlich–Schwoebel barrier is the descent's saddle less that of the terrace's hop. Against 5 measured barriers along steps, r²SCAN+rVV10's median error is 35% (0.27 eV), and against 10 measured Ehrlich–Schwoebel barriers it is 0.15 eV (120% of their mean size), with 0.68 eV the worst. PBEsol's are 39% and 136%, and RPBE's 30% and 98%. Always guessing the median measured value would err by 18% and 0.05 eV (44%), so both miss our marks. It was noticed afterwards that one measured descent probably counts from a trap at the step's brink. Counted so, r²SCAN+rVV10's median error falls to 0.10 eV (85%), which still misses. Real steps have kinks, at which descent can be easier."], "members": [{"member": "a B step (with a triangular microfacet) of Rh(111)", "note": "Its own record lists a doubt, and the adatom is only metastable on the surface.", "PBEsol": 0.177, "r²SCAN+rVV10": 0.154, "RPBE": 0.128}, {"member": "a close-packed step of Rh(100)", "note": "Its own record lists a doubt.", "PBEsol": -0.41, "r²SCAN+rVV10": -0.443, "RPBE": -0.487}, {"member": "an A step (with a square microfacet) of Rh(111)", "note": "Its own record lists a doubt, and the adatom is only metastable on the surface.", "PBEsol": -0.031, "r²SCAN+rVV10": -0.032, "RPBE": -0.048}], "agreement": {"margin": 0.02, "all methods": {"on_each_member's_sign": {"agree": 3, "disagree": 0}, "on_each_pair's_order": {"agree": 3, "disagree": 0}}, "r²SCAN+rVV10 against PBEsol": {"on_each_member's_sign": {"agree": 3, "disagree": 0}, "on_each_pair's_order": {"agree": 3, "disagree": 0}, "mean_difference": -0.019, "mean_absolute_difference_as_percent_of_the_mean_size": 9.2, "mean_absolute_difference_in_changes_between_members_as_percent_of_their_mean_size": 5.5}, "RPBE against PBEsol": {"on_each_member's_sign": {"agree": 3, "disagree": 0}, "on_each_pair's_order": {"agree": 3, "disagree": 0}, "mean_difference": -0.0477, "mean_absolute_difference_as_percent_of_the_mean_size": 23.1, "mean_absolute_difference_in_changes_between_members_as_percent_of_their_mean_size": 10.2}}}, {"quantity": "energy at the step's foot, from the terrace, in eV", "methods_and_checks": ["Plane-wave PAW in the DFT code. Sites and paths were searched on a learned potential that was corrected to each member's first method, and were converged in every semilocal one, while any hybrid's values are single points. The steps lie only four to six rows apart, and wider terraces weren't tried. That, the slab's thinness and its k-mesh can each move a small value by a large part of itself. It is negative where the step's foot binds the adatom more strongly than the terrace does. It wasn't checked against measurements."], "members": [{"member": "a B step (with a triangular microfacet) of Rh(111)", "note": "Its own record lists a doubt, and the adatom is only metastable on the surface.", "PBEsol": -0.96, "r²SCAN+rVV10": -0.933, "RPBE": -0.75}, {"member": "a close-packed step of Rh(100)", "note": "Its own record lists a doubt.", "PBEsol": -0.397, "r²SCAN+rVV10": -0.347, "RPBE": -0.286}, {"member": "an A step (with a square microfacet) of Rh(111)", "note": "Its own record lists a doubt, and the adatom is only metastable on the surface.", "PBEsol": -1.213, "r²SCAN+rVV10": -1.19, "RPBE": -0.998}], "agreement": {"margin": 0.02, "all methods": {"on_each_member's_sign": {"agree": 3, "disagree": 0}, "on_each_pair's_order": {"agree": 3, "disagree": 0}}, "r²SCAN+rVV10 against PBEsol": {"on_each_member's_sign": {"agree": 3, "disagree": 0}, "on_each_pair's_order": {"agree": 3, "disagree": 0}, "mean_difference": 0.0333, "mean_absolute_difference_as_percent_of_the_mean_size": 3.9, "mean_absolute_difference_in_changes_between_members_as_percent_of_their_mean_size": 3.3}, "RPBE against PBEsol": {"on_each_member's_sign": {"agree": 3, "disagree": 0}, "on_each_pair's_order": {"agree": 3, "disagree": 0}, "mean_difference": 0.179, "mean_absolute_difference_as_percent_of_the_mean_size": 20.9, "mean_absolute_difference_in_changes_between_members_as_percent_of_their_mean_size": 12.7}}}, {"quantity": "adsorption energy at the step's foot, in eV", "methods_and_checks": ["Plane-wave PAW in the DFT code. Sites and paths were searched on a learned potential that was corrected to each member's first method, and were converged in every semilocal one, while any hybrid's values are single points. The steps lie only four to six rows apart, and wider terraces weren't tried. That, the slab's thinness and its k-mesh can each move a small value by a large part of itself. An adsorption energy is from the clean slab and the free atom, and is negative where the atom binds. Against 26 measured adsorption energies of metal atoms, nearly all on metals, r²SCAN+rVV10's median error is 26% (0.53 eV; always guessing the measured median gives 15%), and it binds too strongly in 21. That misses our mark of 10%."], "members": [{"member": "a B step (with a triangular microfacet) of Rh(111)", "note": "Its own record lists a doubt, and the adatom is only metastable on the surface.", "PBEsol": -6.625, "r²SCAN+rVV10": -5.522, "RPBE": -5.095}, {"member": "a close-packed step of Rh(100)", "note": "Its own record lists a doubt.", "PBEsol": -7.031, "r²SCAN+rVV10": -5.93, "RPBE": -5.506}, {"member": "an A step (with a square microfacet) of Rh(111)", "note": "Its own record lists a doubt, and the adatom is only metastable on the surface.", "PBEsol": -6.955, "r²SCAN+rVV10": -5.824, "RPBE": -5.409}], "agreement": {"margin": 0.02, "all methods": {"on_each_member's_sign": {"agree": 3, "disagree": 0}, "on_each_pair's_order": {"agree": 3, "disagree": 0}}, "r²SCAN+rVV10 against PBEsol": {"on_each_member's_sign": {"agree": 3, "disagree": 0}, "on_each_pair's_order": {"agree": 3, "disagree": 0}, "mean_difference": 1.11, "mean_absolute_difference_as_percent_of_the_mean_size": 16.2, "mean_absolute_difference_in_changes_between_members_as_percent_of_their_mean_size": 7.4}, "RPBE against PBEsol": {"on_each_member's_sign": {"agree": 3, "disagree": 0}, "on_each_pair's_order": {"agree": 3, "disagree": 0}, "mean_difference": 1.53, "mean_absolute_difference_as_percent_of_the_mean_size": 22.3, "mean_absolute_difference_in_changes_between_members_as_percent_of_their_mean_size": 5.2}}}]}